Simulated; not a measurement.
{"formula": "LiRh4In3", "space_group": "I4/mmm", "property": "electric field gradients and quadrupole couplings", "method": {"name": "r²SCAN", "program": "dft", "known_error": "In our tests on 74 crystals, 83 quadrupole couplings of various elements lay typically 10% from the measured ones, and within 25% four times in five, though small ones can be far off."}, "notes": ["The gradients are for atoms at rest. Vzz is the tensor's principal value of largest size. A coupling is the size of eQVzz/h, for the isotope's tabulated quadrupole moment Q (Stone, IAEA, INDC(NDS)-0833, 2021). A site's number counts its element's sites in the structure's order.", "Spin–orbit coupling is left out, which can move the gradients at and beside In. In our tests it moved some heavy elements' by next to nothing, and Bi's in Bi₂Se₃ by over half."], "caution": "Some of these results are doubtful; see the notes after them.", "values": {"sites": {"Li": {"Vzz_1e21_V_per_m2": 0.0}, "Rh": {"Vzz_1e21_V_per_m2": 1.24, "asymmetry": 0.42}, "In1": {"Vzz_1e21_V_per_m2": 3.82, "asymmetry": 0.0, "Vzz_axis": "along c", "isotope": "115In", "quadrupole_coupling_size_MHz": 71.2, "highest_NQR_line_MHz": 11.9}, "In2": {"Vzz_1e21_V_per_m2": -1.39, "asymmetry": 0.0, "Vzz_axis": "along c", "isotope": "115In", "quadrupole_coupling_size_MHz": 25.9, "highest_NQR_line_MHz": 4.31}}}, "structure": {"cell": {"a": 4.465, "c": 12.524}, "sites": [["Li", "2a", 0, 0, 0], ["Rh", "8g", 0, 0.5, 0.1235], ["In", "2b", 0, 0, 0.5], ["In", "4e", 0, 0, 0.2447]], "relaxed_in": "r²SCAN", "starting_structure": "a calculated one from the Alexandria database"}, "ground_state": {"method": "r²SCAN", "program": "dft", "energy_above_hull_meV_per_atom": 1, "magnetic_order": "none"}, "notes_on_the_results": {"notes": ["By Löwdin's projections, In1's p orbital along the axis of Vzz holds 0.67 electrons, and the two across it 0.77 each on average; In2's p orbital along the axis of Vzz holds 0.74 electrons, and the two across it 0.69 each on average. These counts move charge from anions to cations, so they compare only between sites with like neighbours, and to about 0.03 electron. In our tests an imbalance of under 0.2 electron followed the gradient poorly.", "At Li, Vzz is under 0.005 in size, and is counted as zero.", "At Rh, a coarser mesh of k-points may change the gradient by up to a quarter, or by 0.04 × 10²¹ V/m² where it is small."]}, "run_times": {"this_property": ["r²SCAN single point with electric field gradients (8 atoms, 3,200 k-points): 12 s on 16 vCPUs (Intel Xeon).", "r²SCAN single point with electric field gradients (8 atoms, 1,600 k-points): 18 s on 4 vCPUs (Intel Xeon).", "r²SCAN single point (8 atoms, 800 k-points): 19 s on 4 vCPUs (Intel Xeon).", "Together these used 5.7 vCPU-minutes."]}}